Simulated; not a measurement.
{"formula": "Ti3NiRh2GaAl2", "space_group": "Amm2", "property": "relaxed structure and formation energy", "method": {"name": "r²SCAN", "program": "dft", "known_error": "On alloys and other crystals with few anions or none in our tests, it missed measured formation enthalpies by 0.05 eV per atom and volumes by 1.5% on average. Its competing phases and elements may have used any of our builds. Put on one zero, their energies agreed within 0.13 meV per atom in nine of ten, but about one magnetic run in fifty ended in another state."}, "notes": ["A learned potential took the relaxation's first steps, and DFT finished it. No distortion of lower symmetry was looked for, except any that an order of spins or orbitals brings, so the crystal may be unstable against one.", "The hull is built from a list of measured and predicted phases of these elements, in the same method. Most of those were relaxed by a learned potential and then loosely by DFT, which in a few left the potential's cell as it was.", "In our tests the cohesive energies of 22 transition metals missed by 0.4 eV per atom on average, and a compound carries its elements' errors in proportion.", "The states at the Fermi level are averaged over about 0.1 eV.", "A label such as Ti1 counts that element's sites, in the structure's order.", "Our list of phases has no other structure of this formula, so none was compared."], "structure": {"cell": {"a": 3.022, "b": 12.206, "c": 7.105}, "sites": [["Ti", "2a", 0, 0, 0], ["Ti", "4d", 0, 0.1931, 0.4107], ["Ni", "2a", 0, 0, 0.6024], ["Rh", "4e", 0.5, 0.1692, 0.1029], ["Ga", "2b", 0.5, 0, 0.336], ["Al", "4e", 0.5, 0.131, 0.7399]], "relaxed_in": "r²SCAN", "before_relaxation": {"source": "a calculated one from the Open Quantum Materials Database", "space_group": "Amm2", "cell": {"a": 3.01, "b": 12.323, "c": 7.151}, "sites": [["Ti", "2a", 0, 0, 0], ["Ti", "4d", 0, 0.1924, 0.4135], ["Ni", "2a", 0, 0, 0.6079], ["Rh", "4e", 0.5, 0.1691, 0.1051], ["Ga", "2b", 0.5, 0, 0.3376], ["Al", "4e", 0.5, 0.1328, 0.7431]]}}, "values": {"formation_energy_eV_per_atom": -0.761, "energy_above_hull_meV_per_atom": 43, "cohesive_energy_eV_per_atom": 5.16, "band_gap_eV": 0.0, "states_at_fermi_level_per_eV_per_atom": 0.21, "unenhanced_sommerfeld_coefficient_mJ_per_K2_per_mol_of_atoms": 0.5, "density_g_per_cm3": 6.74, "volume_Å3_per_atom": 14.56, "magnetic_order": "none", "dimensions_of_bonding": 3, "is_polar": true, "nearest_neighbours_Å": {"Ni–Al": 2.41, "Ni–Ga": 2.42, "Rh–Al": 2.62, "Ti–Rh": 2.64}, "neighbours": {"Ti1": "4 Rh at 2.66 Å, 2 Ga at 2.82 Å, 1 Ni at 2.83 Å, 4 Al at 2.87 Å and 2 Ti at 3.02 Å", "Ti2": "4 Rh (2 at 2.64 and 2 at 2.67 Å), 1 Ni at 2.72 Å, 2 Ga at 2.85 Å, 4 Al at 2.89 Å and 2 Ti at 3.02 Å", "Ni": "4 Al at 2.41 Å, 2 Ga at 2.42 Å and 3 Ti (2 at 2.72 and 1 at 2.83 Å)", "Rh": "2 Al at 2.62 and 2.63 Å, 6 Ti (2 at 2.64, 2 at 2.66 and 2 at 2.67 Å), 1 Ga at 2.65 Å and 2 Rh at 3.02 Å", "Ga": "2 Ni at 2.42 Å, 2 Rh at 2.65 Å, 6 Ti (2 at 2.82 and 4 at 2.85 Å) and 2 Ga at 3.02 Å", "Al": "2 Ni at 2.41 Å, 2 Rh at 2.62 and 2.63 Å, 6 Ti (2 at 2.87 and 4 at 2.89 Å) and 2 Al at 3.02 Å"}, "shortest_distances_of_other_pairs_Å": {"Ni–Ni": 3.02, "Ga–Al": 3.29}, "lowest_mixture_of_other_formulas": [{"formula": "Ti5Ga3", "space_group": "I4/mcm", "share_of_atoms": 0.296, "formation_energy_eV_per_atom": -0.507, "structure_is_from": "the Materials Project"}, {"formula": "Rh2TiAl", "space_group": "I4/mmm", "share_of_atoms": 0.233, "formation_energy_eV_per_atom": -1.077, "structure_is_from": "OQMD"}, {"formula": "Ni2TiAl", "space_group": "Fm-3m", "share_of_atoms": 0.222, "formation_energy_eV_per_atom": -0.636, "structure_is_from": "the Materials Project"}, {"formula": "RhAl", "space_group": "Pm-3m", "share_of_atoms": 0.169, "formation_energy_eV_per_atom": -1.167, "structure_is_from": "the Materials Project"}, {"formula": "Ti13Rh8Al9", "space_group": "R3m", "share_of_atoms": 0.079, "formation_energy_eV_per_atom": -0.801, "structure_is_by_analogy": true}], "energy_above_that_mixture_meV_per_atom": 43}, "notes_on_the_results": {"notes": ["The formation energy is relative to ω-Ti (lower in r²SCAN than its usual form), ferromagnetic fcc Ni, fcc Rh, α-Ga and fcc Al.", "No lower state came from starting with parallel spins."]}, "run_times": {"relaxation_and_ground_state": ["The learned potential PET-OMat, first guess at the structure, which DFT may not use (9 atoms): 11 s on 4 vCPUs (AMD EPYC).", "r²SCAN single point, 5 runs (9 atoms): from 11 s (240 k-points, light settings) to 32 s (240 k-points, spin-polarised, light settings) on 4 vCPUs, summing to 1.8 min.", "r²SCAN relaxation (9 atoms, 288 k-points, 5 steps): 11 s on 16 vCPUs (AMD EPYC).", "r²SCAN single point with band energies (9 atoms, 336 k-points, bands at 258 k-points): 16 s on 16 vCPUs (AMD EPYC).", "Together these used 15 vCPU-minutes."]}}